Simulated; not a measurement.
{"formula": "Y2AgCuO4", "space_group": "P-6m2", "property": "Seebeck coefficient against doping and temperature", "of": {"carriers": "holes"}, "method": {"name": "Boltzmann equation at a constant relaxation time, on HSE06's bands with spin–orbit coupling, as our own script fitted them to its levels and r²SCAN's", "program": "The DFT code and BoltzTraP2 26.3.1", "known_error": "In our only tests with gaps over 1 eV in r²SCAN, on three oxides and TiCoSb, whose gaps reach 2.2 eV, it fell short of all 14 measured coefficients, typically by a third. Our checks add no k-points between the lines that a note describes, so a value can occasionally be off by several times what they show, above all where many bands cross near an edge, as in a supercell."}, "notes": ["Each mass is that of one parabolic band with as many holes and the same conductivity or Seebeck coefficient.", "While one sign of carrier conducts, the coefficient depends on how the relaxation time changes with energy, and not on its length. The second set of values has scattering in proportion to the density of states, which in doped crystals missed measurements by more, nearly always falling short, and sometimes had the wrong sign.", "Doping only moves the Fermi level in the static crystal's bands, which is crude at 10²¹ per cm³. Phonon drag and polarons are left out, and whether the crystal can be so doped or so heated isn't calculated.", "The remaining notes are on the crystal's structure and ground state.", "r²SCAN binds monovalent Cu in oxides too weakly against divalent Cu and the metal, by about 0.1 eV for each Cu atom in our test against measurement. So it makes Cu₂O unstable against CuO and Cu, though the real one is stable.", "r²SCAN puts Cu's and Ag's filled d levels too high, so such a compound's gap is typically 0.8 to 1.5 eV too narrow, and can close."], "caution": "Some of these results are doubtful; see the notes after them.", "structure": {"cell": {"a": 3.518, "c": 11.87}, "sites": [["Ag", "1a", 0, 0, 0], ["Y", "2h", "1/3", "2/3", 0.2607], ["Cu", "1f", "2/3", "1/3", 0.5], ["O", "2g", 0, 0, 0.1734], ["O", "2i", "2/3", "1/3", 0.3476]], "relaxed_in": "r²SCAN", "starting_structure": "a calculated one from the Open Quantum Materials Database"}, "values": {"net_doping_per_cm3": [1e+18, 1e+19, 1e+20, 1e+21], "seebeck_coefficient_microvolt_per_K": {"300 K": [690, 492, 295, 113], "600 K": [764, 566, 368, 175], "900 K": [801, 602, 404, 206]}, "seebeck_coefficient_with_scattering_by_density_of_states_microvolt_per_K": {"300 K": [671, 472, 276, 95], "600 K": [763, 565, 368, 189], "900 K": [829, 631, 433, 245]}, "seebeck_coefficient_by_axis_microvolt_per_K": {"a": {"300 K": [691, 493, 296, 113], "600 K": [765, 566, 368, 175], "900 K": [801, 602, 404, 206]}, "c": {"300 K": [null, null, null, null], "600 K": [null, null, null, null], "900 K": [null, null, null, null]}}, "conductivity_over_relaxation_time_1e18_per_ohm_m_s": {"300 K": [0.01, 0.1, 1.0, 11], "600 K": [0.011, 0.11, 1.1, 11], "900 K": [0.011, 0.11, 1.1, 11]}, "conductivity_over_relaxation_time_by_axis_1e18_per_ohm_m_s": {"a": {"300 K": [0.015, 0.15, 1.5, 16], "600 K": [0.016, 0.16, 1.6, 16], "900 K": [0.016, 0.16, 1.6, 17]}, "c": {"300 K": [null, null, null, null], "600 K": [null, null, null, null], "900 K": [null, null, null, null]}}, "fermi_level_below_the_valence_band_top_eV": {"300 K": [-0.15, -0.09, -0.02, 0.07], "600 K": [-0.34, -0.22, -0.1, 0.05], "900 K": [-0.55, -0.37, -0.19, 0.02]}, "conductivity_mass_in_electron_masses": {"300 K": [2.7, 2.7, 2.7, 2.7], "600 K": [2.6, 2.6, 2.6, 2.6], "900 K": [2.6, 2.6, 2.6, 2.5]}, "seebeck_mass_in_electron_masses": {"300 K": [4.6, 4.6, 4.5, 4.2], "600 K": [4.1, 4.1, 4.1, 3.9], "900 K": [3.6, 3.6, 3.6, 3.4]}, "highest_power_factor_over_relaxation_time_1e10_W_per_m_K2_s": {"300 K": 14, "600 K": 33, "900 K": 47}, "doping_at_that_power_factor_per_cm3": {"300 K": 6e+20, "600 K": 1e+21, "900 K": 1e+21}, "seebeck_coefficient_at_that_power_factor_microvolt_per_K": {"300 K": 145, "600 K": 175, "900 K": 206}, "gap_of_these_bands_eV": 3.39}, "ground_state": {"method": "r²SCAN", "program": "dft", "energy_above_hull_meV_per_atom": 76, "magnetic_order": "none"}, "notes_on_the_results": {"notes": ["The bands are r²SCAN's, corrected by a fit to HSE06's own levels at 54 k-points. Near the edges the fit misses a point that is left out of it by about 8 meV, on average.", "The bands have a gap of 3.39 eV, against a gap of 2.35 eV in r²SCAN with spin–orbit coupling.", "Within 0.3 eV of their top, the valence bands have maxima at H (2 valleys). Valleys with a barrier of under 15 meV between them count as one. Where two bands cross, the interpolation can make the crossing look like a valley.", "The sums count the calculated bands' states within 1.2 eV of the band edges, with BoltzTraP2's limit on the Fermi function's argument (fd._FD_XMAX) set to 60. For the second set, our script finds the mean squared velocity at each energy in bins of 0.005 meV, on up to eight randomly shifted k-meshes.", "BoltzTraP2 interpolated the bands from 297 k-points that symmetry leaves distinct, and misses further points near the edges by about 1 meV. The crystal's lattice planes lie up to 11.9 Å apart, so each k-point near a band edge was put on a line of 16 across the zone, at right angles to those planes. As a check, the sums were repeated with lines of half as many, and with a Fourier series that is smoother from one line to the next, each time with other random shifts. That changes the given tables of Seebeck coefficients and conductivities by 3% or less, with a coefficient's size taken as at least 86 μV/K and at most 500. The values along an axis are null wherever it conducts under 2% as well as the best, since the fit's errors of a few meV can exceed the bands' own dispersion along it.", "The values without an axis are for grains of all orientations side by side. It can conduct under 5% as well along c as it does at best, so the coefficient there is of little use.", "The highest power factor is sought among the dopings of 10¹⁷ to 10²¹ per cm³ that give the coefficient the carriers' own sign, and leave the Fermi level within 0.5 eV of the gap. At 600 and 900 K it is still rising at one of those limits."]}, "run_times": {"this_property": ["r²SCAN+SOC single point with band energies, 3 runs (8 atoms, 98 k-points): from 17 s (bands at 70 k-points) to 18 s (bands at 48 k-points) on 16 vCPUs (Intel Xeon), summing to 52 s.", "r²SCAN+SOC single point with band energies (8 atoms, 98 k-points, bands at 10 k-points): 23 s on 4 vCPUs (Intel Xeon).", "Gaussian-process model of a hybrid's correction to the bands, 4 runs: 1 to 4 s each on 4 vCPUs (AMD EPYC), summing to 9 s.", "HSE06+SOC single point with band energies, 3 runs (8 atoms, 50 k-points, light settings): from 1.7 min (bands at 13 k-points) to 2.5 min (bands at 18 k-points) on 16 vCPUs (Intel Xeon), summing to 6.5 min.", "r²SCAN+SOC single point with band energies (8 atoms, 98 k-points, bands at 169 k-points): 25 s on 16 vCPUs (Intel Xeon).", "BoltzTraP2, band interpolation and Boltzmann transport, 3 runs (8 atoms, 12 bands): from 20 s (165 irreducible k-points) to 27 s (297 irreducible k-points) on 4 vCPUs (AMD EPYC), summing to 70 s.", "BoltzTraP2, band interpolation and search for valleys (8 atoms, 12 bands, 134 irreducible k-points): 2 s on 4 vCPUs (AMD EPYC).", "Together these used 2.2 vCPU-hours."]}}